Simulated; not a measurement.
{"formula": "RbBi5Te8", "space_group": "C2/m", "property": "point defect", "of": {"defect": "Te vacancy", "site": ["Te", "4i", 0.0724, 0, 0.6706]}, "method": {"name": "HSE06 supercell at one k-point, with the atoms held where r²SCAN+rVV10 left them after a search in PBEsol, and corrected for its size", "program": "VASP 6.6.1, with our DFT code for the band gap and the permittivities, and pydefect 0.10.1 for the correction", "known_error": "Seven anion vacancies' levels were 0.5 eV from measured ones on average."}, "notes": ["The remaining notes are on the crystal's structure and ground state.", "The ground state's two gaps alone don't show whether spin–orbit coupling has inverted the bands.", "Without spin–orbit coupling, the gap in r²SCAN+rVV10 of a compound of Pb, Bi or Po can be far wider than the real one, as it is in PbTe and Bi₂Te₃.", "With spin–orbit coupling a gap in r²SCAN+rVV10 is usually too narrow, unless the bands are inverted, so it needn't be nearer the real one than the gap without."], "caution": "Some of these results are doubtful; see the notes after them.", "structure": {"cell": {"a": 22.764, "b": 4.426, "c": 10.767, "beta": 103.05}, "sites": [["Rb", "2a", 0, 0, 0], ["Bi", "2d", 0, 0.5, 0.5], ["Bi", "4i", 0.1543, 0, 0.4658], ["Bi", "4i", 0.2032, 0, 0.8471], ["Te", "4i", 0.0724, 0, 0.6706], ["Te", "4i", 0.2666, 0, 0.3453], ["Te", "4i", 0.3369, 0, 0.9917], ["Te", "4i", 0.4176, 0, 0.6983]], "relaxed_in": "r²SCAN+rVV10", "starting_structure": "a guess, made by putting other elements into a known structure and scaling its cell"}, "values": {"host_band_gap_eV": 1.18, "stable_charges": [2, 0], "further_charges_may_be_stable": true, "transition_levels": [{"charges": "+2/0", "above_valence_band_eV": 0.76, "below_conduction_band_eV": 0.42}]}, "ground_state": {"method": "r²SCAN+rVV10", "program": "our DFT code", "energy_above_hull_meV_per_atom": 34, "magnetic_order": "none"}, "notes_on_the_results": {"notes": ["Charges from +2 to 0 were calculated, in a supercell of 56 atoms whose images lie 13.2 Å apart. There, at one mean-value k-point, away from Γ, VASP relaxed nine defect structures with PBEsol, and then, with r²SCAN+rVV10, the best at each charge that the defect held. A relaxation stops, often at its first step in the second functional, once it is predicted to gain under 4 meV more in the first or 8 meV in the second, and that gain is counted. One that runs out of steps may have up to 50 meV left. The size correction (after Kumagai and Oba) uses a static permittivity taken as 48 to 68 by axis. In our DFT code's perturbation theory with r²SCAN a polar vibration is too near zero in frequency to fix the permittivity, and that vibration is taken as real and very soft. Of three sites it is on the one that is lowest at a charge of +2, by 0.02 and 0.22 eV in PBEsol. Its other charges were started only there, and on another site its levels may differ. Of the four sites that Te has, only three were calculated.", "VASP then ran HSE06 on three of the defect's structures and on the perfect cell, with the atoms held. Those are the states that were stable in r²SCAN or might become so, and the hybrid hasn't tested any other charge. The valence-band top is the perfect cell's highest level, moved by r²SCAN's step from its k-point to the true top, and the gap of 1.2 eV is HSE06's by our DFT code. These values leave out spin–orbit coupling, which narrows the ground state's gap by 0.54 eV.", "As the Fermi level rises through the gap, the defect's charge goes from +2 to 0. (+2/0) lies 0.76 eV above the valence-band top and 0.42 eV below the conduction-band bottom. It takes more than one electron at once (negative U), and there the charge +1 lies 0.15 eV higher. No negative state was found to be stable in the gap.", "Counting from the valence-band top, the study from r²SCAN+rVV10's energies, in the same gap, has (+2/0) at 0.66 eV.", "At a charge of +2, its 4 nearest Bi (at first 3.10 to 3.19 Å away) move by up to 0.2 Å outwards and 0.1 Å inwards. At a charge of 0, its 4 nearest Bi (at first 3.10 to 3.19 Å away) move by 0.1 to 0.3 Å inwards.", "No run was made at a negative charge, since the search stops where PBEsol shows no level of the defect's own for more electrons, so such a state isn't ruled out."]}, "run_times": {"this_property": ["Our DFT code, r²SCAN single point (14 atoms, 25 k-points): 14 s on 4 vCPUs (Intel Xeon).", "Our DFT code, r²SCAN single point (14 atoms, 96 k-points): 15 s on 16 vCPUs (Intel Xeon).", "Our DFT code, r²SCAN single point with band energies, 3 runs (14 atoms, 25 k-points): from 12 s (bands at 30 k-points) to 25 s (bands at 61 k-points) on 16 vCPUs, summing to 51 s.", "Our DFT code, r²SCAN single point with band energies (14 atoms, 60 k-points, bands at 4 k-points): 25 s on 4 vCPUs (Intel Xeon).", "Our DFT code, HSE06 single point with band energies (14 atoms, 36 k-points, bands at 7 k-points): 4.2 min on 32 vCPUs (Intel Xeon).", "Our DFT code, r²SCAN DFPT Γ-point phonons, permittivity and Born charges with their ground state (14 atoms, 60 k-points, 160-point k-mesh for the density and further k-points of its own for the field's response): 11 min on 16 vCPUs (Intel Xeon).", "Our DFT code, r²SCAN DFPT Γ-point phonons with their ground state (14 atoms, 192 k-points): 5.5 min on 16 vCPUs (Intel Xeon).", "pydefect, finite-size charge corrections, 10 runs: 1 to 3 s each on 4 vCPUs (AMD EPYC), summing to 24 s.", "Its runs, timed or not, include those on the perfect crystal, and the semilocal search for the defect's structures."]}}